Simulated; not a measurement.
{"formula": "C9H16O3", "space_group": "P2_1", "property": "band gap", "method": {"name": "HSE06, without phonons or spin–orbit coupling, but for the values that name the coupling", "program": "dft", "known_error": "In our tests on crystals of molecules or rare-gas atoms, HSE06's gap was 2 to 4.6 eV narrower than our G₀W₀'s and 3.8 narrower than one measured band gap, though 0.3 above one edge of absorption."}, "notes": ["Coordinates of k are in the reciprocal axes of the conventional cell."], "structure": {"cell": {"a": 4.633, "b": 11.45, "c": 8.56, "beta": 101.23}, "sites": [["C", "2a", 0.0754, 0, 0.163], ["C", "2a", 0.0789, 0.4388, 0.7182], ["C", "2a", 0.0701, 0.6032, 0.1035], ["C", "2a", 0.0956, 0.4892, 0.012], ["C", "2a", 0.1509, 0.128, 0.2031], ["C", "2a", 0.2089, 0.6948, 0.0162], ["C", "2a", 0.211, 0.5974, 0.2784], ["C", "2a", 0.2422, 0.1578, 0.3776], ["C", "2a", 0.3535, 0.2827, 0.4047], ["H", "2a", 0.0013, 0.4182, 0.0717], ["H", "2a", 0.067, 0.9321, 0.3981], ["H", "2a", 0.0572, 0.1427, 0.4374], ["H", "2a", 0.0944, 0.534, 0.3386], ["H", "2a", 0.1646, 0.123, 0.9096], ["H", "2a", 0.1444, 0.3504, 0.7576], ["H", "2a", 0.1815, 0.3445, 0.3541], ["H", "2a", 0.2015, 0.6822, 0.3351], ["H", "2a", 0.2867, 0.957, 0.1671], ["H", "2a", 0.2774, 0.485, 0.7027], ["H", "2a", 0.3271, 0.155, 0.1423], ["H", "2a", 0.4147, 0.096, 0.4293], ["H", "2a", 0.4195, 0.3017, 0.5316], ["H", "2a", 0.4409, 0.571, 0.2937], ["H", "2a", 0.4427, 0.3908, -0.0019], ["H", "2a", 0.542, 0.2979, 0.3476], ["O", "2a", 0.1032, 0.7028, 0.86], ["O", "2a", 0.4026, 0.4713, 0.0241], ["O", "2a", 0.4151, 0.7568, 0.0762]], "relaxed_in": "r²SCAN+rVV10", "starting_structure": "a measured one from the Crystallography Open Database"}, "values": {"band_gap_eV": 6.47, "gap_type": "direct", "valence_top_at": "Γ", "conduction_bottom_at": "Γ", "least_direct_gap_eV": 6.47, "band_gap_with_spin_orbit_eV": 6.47}, "ground_state": {"method": "r²SCAN+rVV10", "program": "dft", "energy_above_hull_meV_per_atom": 113, "band_gap_eV": 5.14, "magnetic_order": "none"}, "notes_on_the_results": {"notes": ["The valence bands are as high at a point near k = (0.31, 0, 0.12), to within 0.01 eV.", "Spin–orbit coupling doesn't change the gap in r²SCAN on this structure, and so is taken not to change HSE06's.", "The remaining notes are on the crystal's structure and ground state.", "Its volume ends 6% smaller than in the measured structure from which it began. The calculation leaves out thermal and zero-point expansion."]}, "run_times": {"this_property": ["HSE06 single point with band energies (56 atoms, 12 k-points, bands at 5 k-points): 27 s on 16 vCPUs (Intel Xeon).", "r²SCAN single point, 2 runs (56 atoms): 7 s (20 k-points) and 18 s (108 k-points) on 16 vCPUs.", "r²SCAN single point with band energies, 2 runs (56 atoms, 20 k-points): 15 s (bands at 28 k-points) and 25 s (bands at 79 k-points) on 16 vCPUs (AMD EPYC).", "r²SCAN+SOC single point with band energies (56 atoms, 20 k-points, with a search for the band edges over many further k-points): 1.9 min on 16 vCPUs (Intel Xeon).", "Together these used 54 vCPU-minutes.", "Of these, the runs added for a study of the band edges with spin–orbit coupling (methods run: r²SCAN, r²SCAN+SOC) used 47 vCPU-minutes.", "A calculation may also rest on runs that weren't added for it."]}}